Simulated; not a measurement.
{"title": "Co-reactant's ligand exchange, on hydroxylated monoclinic HfO₂(-111), with 2.3 terminal OH and 2.3 bridging OH per nm²: first HfI₄ binds at O–H and loses I as HI; and in this step H₂O replaces the grafted group's I with OH, releasing HI", "sort": "co-reactant's ligand exchange", "process": "Steps of this sort occur in a co-reactant's half-cycle of atomic layer deposition. These molecules and this surface are one of many combinations that were calculated for comparison, and need not be a working process.", "equation": "O–HfI₃* + H₂O → O–HfI₂(OH)* + HI", "notation": "A star marks what is bound to the surface. The atoms before a grafted atom count the surface's hydrogens that its ligands have taken, and it may be bonded to more.", "surface": "hydroxylated monoclinic HfO₂(-111), with 2.3 terminal OH and 2.3 bridging OH per nm², carrying the product of O–H* + HfI₄ → O–HfI₃* + HI. Its Hf atom is bonded to two O and one OH of the face's own", "molecules": ["HfI₄, hafnium tetraiodide", "H₂O, water", "HI, hydrogen iodide"], "series": [{"series": "on several surfaces: first HfI₄ binds at X–H and loses I as HI; and in this step H₂O replaces the grafted group's I with OH, releasing HI", "what_changes": "the surface", "here": "hydroxylated monoclinic HfO₂(-111), with 2.3 terminal OH and 2.3 bridging OH per nm²"}, {"series": "on hydroxylated monoclinic HfO₂(-111), with 2.3 terminal OH and 2.3 bridging OH per nm²: first HfL₄ binds at O–H and loses L as HL; and in this step H₂O replaces the grafted group's L with OH, releasing HL", "what_changes": "the ligand L", "here": "I"}], "method": {"slab": "The slab was cut from the bulk crystal, with 3 trilayers, of which the lowest is held. Water was split on it, at places that were sought with the learned potential PET-MAD and ranked in r²SCAN+rVV10. Its back has the same ending, which is held too. The cell has r²SCAN+rVV10's own lattice constants. A terminal OH can lean over to bridge two Hf at almost no change of energy, so an adsorbate can move it. On the like face of ZrO₂ every OH is bridging. For this record DFT relaxed all but the 45 held atoms of the slab's 129 (Hf₃₇H₁₁O₇₈I₃), in a periodic cell of 11.87 by 12.09 Å at 114° (1.31 nm²) that is 27.5 Å high.", "dft": "Plane-wave PAW DFT in our DFT code, with a cutoff of 540 eV (around which the plane waves fade out), the Γ point alone, Gaussian smearing of 0.01 eV and a dipole correction. Each gas is one molecule in a box, at the same cutoff. Structures were converged on r²SCAN+rVV10's own forces, to 0.03 eV/Å unless a doubt says otherwise, by our optimiser, in which a learned potential only chooses the next point. Each energy is then a single point with a search for lower electronic states, magnetic ones included. The values in HSE06-D3(BJ), rev-vdW-DF2, RPBE and ωB97M-V are such single points on r²SCAN+rVV10's structures, and not those methods' own minima or saddles. RPBE has no dispersion term, so can put a state that dispersion binds, as it does a large adsorbed molecule, far too high.", "search": "Paths were searched with the potential PET-MAD (PET-MAD-S 1.6, learned from r²SCAN without spin), with D3(BJ) added. From 9 choices of reacting atoms it relaxed 199 poses with the bonds half made, tried to climb from 34 of them to saddles, and drove the bonds from 20 other starts, and found 21 paths, repeats included. The choices were of these sorts: at the grafted Hf, with the molecule's hydrogen going straight to the I; at the grafted Hf, with the molecule's proton passed on by an OH bonded to two Hf; at the grafted Hf, with the molecule's proton passed on by an OH bonded to one Hf. A second learned potential made 150 further searches for saddles and relaxed 200 poses of the adsorbed gas. 5 of the lowest paths were then tried in DFT. The record gives one that runs downhill from the gas if there is one, and otherwise the lowest, preferring those without side reactions. Each saddle has a negative curvature in DFT, and was followed down on both sides. A lower path, or another reaction altogether, may exist. Any barrier between the gas and the path's start wasn't searched for in DFT.", "zero_point_terms": "They are harmonic, from the vibrations of 11 atoms at and around the reacting bonds, with all the others held. Each is for r²SCAN+rVV10's own states, and needn't suit a method whose value is between others.", "warnings": "The optimiser's points go through the program's interface for dynamics, which can warn of a trajectory's energy whenever the search jumps to an unrelated structure. A real change of electronic state at a given structure shows against its single point, and is then listed as a doubt."}, "known_errors": ["This sort of step missed our check against measurements. Against 4 measured apparent activation energies, of silanes with silica's OH and of water with Al–CH₃, with zero-point terms added, r²SCAN+rVV10 was off by 0.27 eV on average (31% of their mean size), and too low in 2. On the same structures the error was 0.26 eV (30%) in HSE06-D3(BJ), 0.28 eV (33%) in rev-vdW-DF2, 0.48 eV (56%) in RPBE. Of 5 differences over 0.3 eV between those cases, r²SCAN+rVV10 had the right sign in 3, and was off by 0.45 eV (55%) on average. One reference was measured in supercritical CO₂, and one is our slope through two measured rates. No barrier of a metal precursor, or on a nitride, was checked. As a rough test of energies, one molecule's ligand exchanges in r²SCAN+rVV10 released this share of a whole cycle's measured heat, which includes the film's condensation: 72% for Al₂O₃.", "In 97 random steps of this kind, searched with one potential, a second search with twice the tries found a path more than 0.1 eV lower, or one with no barrier, in 16, where barriers averaged 0.9 eV. Three slower ones hadn't ended, and neither search can find a mechanism that wasn't among its routes.", "On our structures, mostly of non-metals, VASP's single points repeated 133 of r²SCAN+rVV10's barriers to 0.008 eV on average (1% of their mean size), and 159 reaction energies to 0.012 eV (1%). A finer k-mesh moved such values by under 0.01 eV on average (under 1%), and by 0.17 eV at most.", "Energies are electronic ones, extrapolated to no smearing, with no zero-point, thermal or entropy terms and no spin–orbit coupling. They hold for this slab and coverage, and the slab's size wasn't varied for this case."], "doubts": ["Some of these results are doubtful; see the notes after them."], "reacting_bonds": {"site_and_mechanism": "at the grafted Hf, with the molecule's hydrogen going straight to the I", "bonds_to_form": ["H131–I127", "Hf126–O130"], "bonds_to_break": ["O130–H131"], "bonds_free_to_break_or_stay": ["Hf126–I127"]}, "outcome": "Two saddles were found on the path. The path's largest rise is from the adsorbed complex to the products apart.", "values": [{"quantity": "barrier", "definition": "The energy of saddle 2 less that of the adsorbed complex. It's the path's largest rise from a minimum to a later saddle. The path itself starts 0.39 eV above the latter, and no barrier between those two was calculated.", "eV": {"r²SCAN+rVV10": 1.43, "HSE06-D3(BJ)": 1.44, "rev-vdW-DF2": 1.3, "RPBE": 1.34, "ωB97M-V": 1.45}, "agreement": "The slab's 4 methods with dispersion span 0.15 eV, or 10% of r²SCAN+rVV10's value.", "zero_point_term_to_add_eV": {"r²SCAN+rVV10": -0.17}}, {"quantity": "saddle's energy from the gas", "definition": "The energy of saddle 2 less that of the reactants apart. It's negative where the saddle lies below the gas's level.", "eV": {"r²SCAN+rVV10": -0.32, "HSE06-D3(BJ)": -0.23, "rev-vdW-DF2": -0.26, "RPBE": 0.35, "ωB97M-V": -0.23}, "agreement": "The slab's 4 methods with dispersion agree on the sign, and span 0.09 eV, or 28% of r²SCAN+rVV10's value. RPBE, without dispersion, has the opposite sign to r²SCAN+rVV10.", "zero_point_term_to_add_eV": {"r²SCAN+rVV10": -0.07}}, {"quantity": "reverse barrier, out of an earlier well", "definition": "The energy of saddle 1 less that of intermediate 2. It's the largest such rise on the way back from the path's end. Intermediate 2 comes before the step's own change is complete, and from the path's end back to it the largest rise is only 0.06 eV in r²SCAN+rVV10.", "eV": {"r²SCAN+rVV10": 0.34, "HSE06-D3(BJ)": 0.28, "rev-vdW-DF2": 0.27, "RPBE": 0.21, "ωB97M-V": 0.26}, "agreement": "The slab's 4 methods with dispersion span 0.08 eV, or 24% of r²SCAN+rVV10's value.", "zero_point_term_to_add_eV": {"r²SCAN+rVV10": -0.01}}, {"quantity": "largest rise", "definition": "Each method's own largest rise from one state to a later one, between the reactants and the products, among the states that it calculated. In r²SCAN+rVV10 it's from the adsorbed complex to the products apart.", "eV": {"r²SCAN+rVV10": 1.94, "HSE06-D3(BJ)": 2.06, "rev-vdW-DF2": 1.69, "RPBE": 1.34, "ωB97M-V": 1.87}, "agreement": "The slab's 4 methods with dispersion span 0.37 eV, or 19% of r²SCAN+rVV10's value.", "zero_point_term_to_add_eV": {"r²SCAN+rVV10": -0.21}}, {"quantity": "adsorption energy", "definition": "The energy of the adsorbed complex less that of the reactants apart. It's negative where the gas binds, before it reacts. Only places near the reacting sites were searched.", "eV": {"r²SCAN+rVV10": -1.75, "HSE06-D3(BJ)": -1.67, "rev-vdW-DF2": -1.56, "RPBE": -0.98, "ωB97M-V": -1.68}, "agreement": "The slab's 4 methods with dispersion agree on the sign, and span 0.19 eV, or 11% of r²SCAN+rVV10's value. RPBE, without dispersion, has the same sign as r²SCAN+rVV10.", "zero_point_term_to_add_eV": {"r²SCAN+rVV10": 0.1}}, {"quantity": "reaction energy", "definition": "The energy of the products apart less that of the reactants apart. It's negative where the step releases energy. The surface after was relaxed from this path's end, and may not be in its lowest form.", "eV": {"r²SCAN+rVV10": 0.19, "HSE06-D3(BJ)": 0.39, "rev-vdW-DF2": 0.13, "RPBE": 0.11, "ωB97M-V": 0.18}, "agreement": "The slab's 4 methods with dispersion agree on the sign, and span 0.26 eV, or 137% of r²SCAN+rVV10's value. RPBE, without dispersion, has the same sign as r²SCAN+rVV10.", "zero_point_term_to_add_eV": {"r²SCAN+rVV10": -0.1}}, {"quantity": "reaction energy to the lowest product found", "definition": "The same equation's energy, to the lowest product of a separate search over sites and conformers, which a learned potential proposed and DFT relaxed. No path to that product was calculated. This case's series take this value. Its route or site, before it relaxed: at the grafted Hf, with the molecule's proton passed on by an OH bonded to two Hf. In it Hf102 is bonded to O81, O104, O96, O110, O114, O122 and O90; O122 is bonded to H131, Hf126 and Hf102; Hf126 is bonded to O117, O122, O130, O114, I127 and I128; O130 is bonded to H132, Hf126 and Hf99; H131 is bonded to O122.", "eV": {"r²SCAN+rVV10": 0.03, "HSE06-D3(BJ)": 0.36, "rev-vdW-DF2": 0.02, "RPBE": -0.05, "ωB97M-V": 0.09}, "agreement": "The slab's 4 methods with dispersion agree on the sign, and span 0.34 eV."}, {"quantity": "reaction energy before anything leaves", "definition": "The energy of the path's end less that of the reactants apart.", "eV": {"r²SCAN+rVV10": -0.39, "HSE06-D3(BJ)": -0.31, "rev-vdW-DF2": -0.33, "RPBE": 0.3, "ωB97M-V": -0.42}, "agreement": "The slab's 4 methods with dispersion agree on the sign, and span 0.11 eV, or 28% of r²SCAN+rVV10's value. RPBE, without dispersion, has the opposite sign to r²SCAN+rVV10.", "zero_point_term_to_add_eV": {"r²SCAN+rVV10": -0.07}}, {"quantity": "desorption energy of what leaves", "definition": "The energy of the products apart less that of the path's end. It includes the surface's relaxation afterwards, and no barrier to it was searched for.", "eV": {"r²SCAN+rVV10": 0.57, "HSE06-D3(BJ)": 0.7, "rev-vdW-DF2": 0.46, "RPBE": -0.19, "ωB97M-V": 0.6}, "agreement": "The slab's 4 methods with dispersion agree on the sign, and span 0.24 eV, or 42% of r²SCAN+rVV10's value. RPBE, without dispersion, has the opposite sign to r²SCAN+rVV10.", "zero_point_term_to_add_eV": {"r²SCAN+rVV10": -0.03}}], "rate_constants": {"about": "log₁₀ of rates in s⁻¹ over one saddle at one site, by harmonic transition-state theory. Each takes its method's energies, and r²SCAN+rVV10's quantum vibrations of the atoms that the zero-point terms cover, with those under 50 cm⁻¹ raised to that. The spread is that of the methods with dispersion. It isn't the whole error, since tunnelling, other paths, anharmonic motion and the other atoms' entropy are left out. None is given where a barrier is too low for the theory, or from a molecule that the method binds by under 3kT. They haven't been checked against measurements, and aren't rates of growth or etching.", "tables": [{"of": "From the gas over saddle 2. It's for a free site and an ideal gas at 1 Torr, and holds while adsorbed molecules mostly desorb again. None is given where they would mostly fill the site. The products lie above this saddle, so the whole step can be far slower.", "rates": [{"celsius": 400, "log10_per_second": {"r²SCAN+rVV10": null, "HSE06-D3(BJ)": null, "rev-vdW-DF2": 4.9, "RPBE": 0.3, "ωB97M-V": null}}]}, {"of": "From the adsorbed complex over saddle 2. The molecule can desorb instead, so this doesn't rank gases by how readily they react. The products lie above this saddle, so the whole step can be far slower.", "rates": [{"celsius": 100, "log10_per_second": {"r²SCAN+rVV10": -3.8, "HSE06-D3(BJ)": -4.0, "rev-vdW-DF2": -2.1, "RPBE": -2.6, "ωB97M-V": -4.2}, "spread_in_decades": 2.1}, {"celsius": 200, "log10_per_second": {"r²SCAN+rVV10": -0.1, "HSE06-D3(BJ)": -0.3, "rev-vdW-DF2": 1.2, "RPBE": 0.8, "ωB97M-V": -0.4}, "spread_in_decades": 1.6}, {"celsius": 300, "log10_per_second": {"r²SCAN+rVV10": 2.3, "HSE06-D3(BJ)": 2.1, "rev-vdW-DF2": 3.4, "RPBE": 3.1, "ωB97M-V": 2.1}, "spread_in_decades": 1.3}, {"celsius": 400, "log10_per_second": {"r²SCAN+rVV10": 4.0, "HSE06-D3(BJ)": 3.9, "rev-vdW-DF2": 5.0, "RPBE": 4.7, "ωB97M-V": 3.8}, "spread_in_decades": 1.2}]}, {"of": "Backwards from intermediate 2 over saddle 1.", "rates": [{"celsius": 100, "log10_per_second": {"r²SCAN+rVV10": 8.4, "HSE06-D3(BJ)": 9.1, "rev-vdW-DF2": 9.2, "RPBE": 10.2, "ωB97M-V": 9.5}, "spread_in_decades": 1.1}, {"celsius": 200, "log10_per_second": {"r²SCAN+rVV10": 9.4, "HSE06-D3(BJ)": 10.0, "rev-vdW-DF2": 10.1, "RPBE": null, "ωB97M-V": 10.3}, "spread_in_decades": 0.9}, {"celsius": 300, "log10_per_second": {"r²SCAN+rVV10": 10.1, "HSE06-D3(BJ)": 10.6, "rev-vdW-DF2": 10.7, "RPBE": null, "ωB97M-V": 10.8}, "spread_in_decades": 0.7}, {"celsius": 400, "log10_per_second": {"r²SCAN+rVV10": 10.6, "HSE06-D3(BJ)": 11.0, "rev-vdW-DF2": 11.1, "RPBE": null, "ωB97M-V": 11.2}, "spread_in_decades": 0.6}]}]}, "notes": ["Where two minima follow each other on the path, the saddle between them wasn't located. They can differ in conformation or in bonding."], "states": {"about": "All of these are r²SCAN+rVV10's, unless a key names another method. An atom's number is its place in the cell, and a bonded neighbour is any atom within about 1.3 times the sum of the covalent radii, which at a saddle can be a mere contact. Energies count from the surface before the step, with any arriving gas far away. An imaginary wavenumber is from DFT's curvature along a direction that the optimiser's model gave, so its size is a lower limit. Stiff vibrations are the harmonic ones above 1300 cm⁻¹, of the atoms around the reacting bonds alone. A slab's gap and edges are those of the whole thin slab at its k-points, surface states and underside included, so they aren't the material's own. Where a molecule has no bound empty level, its LUMO is a state of its box. The dipole is the whole cell's, and is positive where its positive end is on top.", "in_order": [{"state": "the surface before the step", "is": "a minimum", "lengths_Å": {"Hf126–I127": 2.73}, "stiff_vibrations_per_cm": [3646], "bonded_neighbours_Å": {"Hf126": "O117 1.97, O122 2.09, O114 2.11, I127 2.73, I129 2.96, I128 3.07", "I127": "Hf126 2.73"}, "bader_charges_e": {"Hf126": 2.45, "I127": -0.59}, "gap_eV": {"r²SCAN+rVV10": 3.63, "HSE06-D3(BJ)": 4.45}, "band_edges_from_the_vacuum_eV": {"r²SCAN+rVV10": {"highest_filled": -6.84, "lowest_empty": -3.21}, "HSE06-D3(BJ)": {"highest_filled": -7.26, "lowest_empty": -2.81}}, "dipole_e_Å": -0.71}, {"state": "the arriving gas", "is": "a molecule of H₂O", "lengths_Å": {"O130–H131": 0.96}, "stiff_vibrations_per_cm": [1642, 3811, 3913], "bonded_neighbours_Å": {"O130": "H131 0.96, H132 0.96", "H131": "O130 0.96"}, "bader_charges_e": {"O130": -1.13, "H131": 0.57}, "homo_lumo_gap_eV": {"r²SCAN+rVV10": 7.22, "HSE06-D3(BJ)": 7.97}}, {"state": "the adsorbed complex", "is": "a minimum off the path, the lowest that was found with the gas whole, which may lie at another site", "energy_eV": -1.75, "lengths_Å": {"O130–H131": 1.02, "O130–Hf106": 2.19, "H131–O121": 1.57}, "stiff_vibrations_per_cm": [1608, 2697, 3578, 3642], "bonded_neighbours_Å": {"Hf106": "O94 2.06, O84 2.10, O86 2.14, O130 2.19, O111 2.19, O117 2.22, O112 2.22", "O121": "H124 0.97, Hf98 2.03", "O130": "H132 0.97, H131 1.02, Hf106 2.19", "H131": "O130 1.02"}, "bader_charges_e": {"Hf106": 2.77, "O121": -1.27, "O130": -1.26, "H131": 0.66, "sum over the atoms from the gas": 0.0}, "gap_eV": {"r²SCAN+rVV10": 3.79, "HSE06-D3(BJ)": 4.58}, "dipole_e_Å": -0.49, "other_bonds_since_the_reactants": "Hf106–O130 formed"}, {"state": "the path's start", "is": "a minimum", "energy_eV": -1.36, "lengths_Å": {"H131–I127": 6.4, "Hf126–O130": 4.79, "O130–H131": 0.96, "Hf126–I127": 2.74}, "other_bonds_since_the_reactants": "Hf108–O130 formed"}, {"state": "saddle 1", "is": "a saddle", "energy_eV": -0.33, "lengths_Å": {"H131–I127": 2.74, "Hf126–O130": 3.02, "O130–H131": 0.97, "Hf126–I127": 2.8}, "angles_deg": {"O130–H131–I127": 124, "Hf126–I127–H131": 71, "H131–O130–Hf126": 93, "I127–Hf126–O130": 71}, "imaginary_wavenumber_per_cm": 80, "stiff_vibrations_per_cm": [1616, 3632, 3697, 3816], "bonded_neighbours_Å": {"Hf126": "O117 1.99, O114 2.06, O122 2.06, I127 2.80, I129 3.01, I128 3.18", "I127": "Hf126 2.80", "O130": "H132 0.96, H131 0.97", "H131": "O130 0.97"}, "bader_charges_e": {"Hf126": 2.49, "I127": -0.62, "O130": -1.21, "H131": 0.6}, "gap_eV": {"r²SCAN+rVV10": 3.59, "HSE06-D3(BJ)": 4.4}, "dipole_e_Å": -0.39}, {"state": "intermediate 1", "is": "a minimum", "energy_eV": -0.65, "lengths_Å": {"H131–I127": 2.59, "Hf126–O130": 2.27, "O130–H131": 0.97, "Hf126–I127": 2.92}}, {"state": "intermediate 2", "is": "a minimum", "energy_eV": -0.67, "lengths_Å": {"H131–I127": 2.3, "Hf126–O130": 2.18, "O130–H131": 1.02, "Hf126–I127": 4.73}, "stiff_vibrations_per_cm": [1592, 2752, 3667, 3794], "bonded_neighbours_Å": {"Hf126": "O117 1.98, O114 1.98, O122 2.09, O130 2.18, I129 2.84, I128 3.12", "I127": "Hf101 3.00", "O130": "H132 0.96, H131 1.02, Hf126 2.18", "H131": "O130 1.02"}, "bader_charges_e": {"Hf126": 2.56, "I127": -0.64, "O130": -1.25, "H131": 0.6}, "gap_eV": {"r²SCAN+rVV10": 3.16, "HSE06-D3(BJ)": 3.93}, "dipole_e_Å": -0.39, "other_bonds_since_the_reactants": "Hf101–I127 formed, and Hf102–I129 parted"}, {"state": "saddle 2", "is": "a saddle", "energy_eV": -0.32, "lengths_Å": {"H131–I127": 1.73, "Hf126–O130": 2.01, "O130–H131": 1.6, "Hf126–I127": 4.51}, "angles_deg": {"O130–H131–I127": 172, "Hf126–I127–H131": 22, "H131–O130–Hf126": 111, "I127–Hf126–O130": 42}, "imaginary_wavenumber_per_cm": 174, "stiff_vibrations_per_cm": [1311, 3643, 3836], "bonded_neighbours_Å": {"Hf126": "O117 1.98, O130 2.01, O114 2.07, O122 2.10, I129 2.95, I128 3.12", "I127": "H131 1.73, Hf101 3.26", "O130": "H132 0.96, Hf126 2.01", "H131": "I127 1.73"}, "bader_charges_e": {"Hf126": 2.58, "I127": -0.2, "O130": -1.23, "H131": 0.19}, "gap_eV": {"r²SCAN+rVV10": 3.69, "HSE06-D3(BJ)": 4.49}, "dipole_e_Å": -0.28, "other_bonds_since_the_reactants": "Hf101–I127 formed"}, {"state": "the path's end", "is": "a minimum", "energy_eV": -0.39, "lengths_Å": {"H131–I127": 1.62, "Hf126–O130": 1.93, "O130–H131": 2.52, "Hf126–I127": 4.71}, "stiff_vibrations_per_cm": [2232, 3657, 3920], "bonded_neighbours_Å": {"Hf126": "O130 1.93, O117 1.99, O122 2.11, O114 2.13, I129 2.97, I128 3.09", "I127": "H131 1.62, Hf101 3.25", "O130": "H132 0.96, Hf126 1.93", "H131": "I127 1.62"}, "bader_charges_e": {"Hf126": 2.58, "I127": 0.07, "O130": -1.26, "H131": -0.01}, "gap_eV": {"r²SCAN+rVV10": 3.7, "HSE06-D3(BJ)": 4.5}, "dipole_e_Å": -0.18, "other_bonds_since_the_reactants": "Hf101–I127 formed"}, {"state": "the surface after the step", "is": "a minimum", "lengths_Å": {"Hf126–O130": 1.91}, "stiff_vibrations_per_cm": [3661, 3936], "bonded_neighbours_Å": {"Hf126": "O130 1.91, O117 2.00, O122 2.11, O114 2.15, I129 2.97, I128 3.08", "O130": "H132 0.95, Hf126 1.91"}, "bader_charges_e": {"Hf126": 2.58, "O130": -1.25}, "gap_eV": {"r²SCAN+rVV10": 3.72, "HSE06-D3(BJ)": 4.54}, "band_edges_from_the_vacuum_eV": {"r²SCAN+rVV10": {"highest_filled": -6.29, "lowest_empty": -2.57}, "HSE06-D3(BJ)": {"highest_filled": -6.72, "lowest_empty": -2.17}}, "dipole_e_Å": -0.27}, {"state": "the leaving gas", "is": "a molecule of HI", "lengths_Å": {"H131–I127": 1.61}, "stiff_vibrations_per_cm": [2321], "bonded_neighbours_Å": {"I127": "H131 1.61", "H131": "I127 1.61"}, "bader_charges_e": {"I127": 0.06, "H131": -0.06}, "homo_lumo_gap_eV": {"r²SCAN+rVV10": 5.62, "HSE06-D3(BJ)": 6.2}}]}, "structures": {"about": "Positions in Å of the reacting groups and the atoms that hold them, with the vacuum along +z. The slab is periodic in its plane, so two bonded atoms may be printed a cell apart. The minima and saddles are r²SCAN+rVV10's.", "the path's start": "Hf101 -1.77 -0.46 14.80; Hf108 -1.92 -3.86 15.10; O114 3.01 2.03 15.73; O117 0.45 2.60 16.11; O122 1.92 4.81 16.78; Hf126 1.97 2.81 17.34; I127 0.66 2.87 19.75; I128 3.07 0.01 18.01; I129 4.73 3.65 18.19; O130 4.30 6.99 17.26; H131 4.34 7.75 17.85; H132 4.69 6.21 17.71", "saddle 1": "Hf101 -1.77 -0.48 14.81; Hf108 -1.90 -3.87 15.01; O114 2.97 2.07 15.77; O117 0.44 2.61 16.09; O122 1.81 4.82 16.77; Hf126 1.94 2.85 17.37; I127 0.25 2.31 19.54; I128 3.09 -0.06 17.96; I129 4.78 3.53 18.09; O130 2.16 5.09 19.39; H131 1.43 4.75 19.93; H132 2.97 4.88 19.87", "saddle 2": "Hf101 -1.78 -0.47 14.90; Hf108 -1.90 -3.87 15.02; O114 3.02 1.96 15.71; O117 0.44 2.59 16.07; O122 1.89 4.76 16.81; Hf126 1.97 2.72 17.32; I127 -1.37 -0.21 18.12; I128 3.16 -0.08 18.02; I129 4.60 3.62 18.30; O130 0.73 2.25 18.84; H131 -0.31 1.13 18.40; H132 0.99 1.91 19.70", "the path's end": "Hf101 -1.78 -0.48 14.87; Hf108 -1.91 -3.87 15.01; O114 3.04 1.94 15.69; O117 0.44 2.59 16.10; O122 1.92 4.79 16.80; Hf126 1.99 2.76 17.35; I127 -1.48 -0.34 18.10; I128 3.06 -0.05 18.02; I129 4.72 3.60 18.15; O130 1.04 2.66 19.03; H131 -0.71 1.09 18.12; H132 1.01 2.23 19.88"}, "notes_on_the_results": {"doubts": ["In the adsorbed complex, from which the barrier counts, the gas is bonded to Hf106 and not to the reacting site. It binds there by 1.75 eV in r²SCAN+rVV10, so much of that value may be its release, and not the reaction's own barrier."]}, "run_times": ["search for the lowest product with the learned potential PET-MAD and D3(BJ), 2 runs (131 to 132 atoms): 389 to 589 s each on 16 vCPUs (AMD EPYC, Intel Xeon).", "first guesses at the step's saddles with the learned potential PET-MAD and D3(BJ), 2 runs (131 to 132 atoms): 386 to 529 s each on 16 vCPUs (AMD EPYC).", "relaxations with a learned potential, and not DFT, 3 runs (129 to 132 atoms): 27 to 51 s each on one shared H100.", "checks of the proposed structures with the learned potential PET-MAD and D3(BJ), 3 runs (131 to 132 atoms): 50 to 1,541 s each on 8 vCPUs (AMD EPYC).", "r²SCAN+rVV10 relaxation in our DFT code, with the learned potential PET-MAD choosing the steps, 15 runs (126 to 132 atoms): 44 to 140 s each on 16 vCPUs (AMD EPYC, Intel Xeon).", "r²SCAN+rVV10 single point in our DFT code, with a search for lower electronic states, 21 runs (126 to 132 atoms): 99 to 493 s each on 16 vCPUs (AMD EPYC, Intel Xeon).", "r²SCAN+rVV10 relaxation of a molecule in our DFT code, with the learned potential PET-MAD choosing the steps, 3 runs (2 to 5 atoms): 12 to 19 s each on 8 vCPUs (AMD EPYC).", "r²SCAN+rVV10 single point of a molecule in our DFT code, with a search for lower electronic states, 3 runs (2 to 5 atoms): 15 to 40 s each on 8 vCPUs (AMD EPYC).", "search for the step's paths with the learned potential PET-MAD and D3(BJ) (132 atoms): 7,853 s on 16 vCPUs (AMD EPYC).", "searches for saddles and their ends with a learned potential, and not DFT, 3 runs (132 atoms): 27 to 581 s each on one shared H100.", "turning groups about their bonds, with no energies: 3 s on 4 vCPUs (AMD EPYC).", "r²SCAN+rVV10 search for saddles and their ends in our DFT code, with the learned potential PET-MAD choosing the steps (132 atoms): 2,892 s on 16 vCPUs (AMD EPYC).", "rev-vdW-DF2 single point in our DFT code, with a search for lower electronic states, 3 runs (129 to 132 atoms): 106 to 112 s each on 16 vCPUs (AMD EPYC).", "RPBE single point in our DFT code, with a search for lower electronic states, 3 runs (129 to 132 atoms): 85 to 99 s each on 16 vCPUs (AMD EPYC, Intel Xeon).", "HSE06-D3(BJ) single point in our DFT code, with a search for lower electronic states, 3 runs (129 to 132 atoms): 21 to 26 s each on one H200.", "ωB97M-V single point in our DFT code, with a search for lower electronic states, 3 runs (129 to 132 atoms): 45 to 47 s each on one H200.", "rev-vdW-DF2 single point of a molecule in our DFT code, with a search for lower electronic states, 2 runs (2 to 3 atoms): 11 to 15 s each on 8 vCPUs (AMD EPYC).", "RPBE single point of a molecule in our DFT code, with a search for lower electronic states, 2 runs (2 to 3 atoms): 6 to 9 s each on 8 vCPUs (AMD EPYC).", "HSE06-D3(BJ) single point of a molecule in our DFT code, with a search for lower electronic states, 2 runs (2 to 3 atoms): 12 to 17 s each on 8 vCPUs (AMD EPYC).", "ωB97M-V single point of a molecule in our DFT code, with a search for lower electronic states, 2 runs (2 to 3 atoms): 34 to 72 s each on 8 vCPUs (AMD EPYC).", "rev-vdW-DF2 single points on 5 structures in our DFT code, with a search for lower electronic states (132 atoms): 462 s on 16 vCPUs (AMD EPYC).", "RPBE single points on 5 structures in our DFT code, with a search for lower electronic states (132 atoms): 347 s on 16 vCPUs (AMD EPYC).", "HSE06-D3(BJ) single points on 5 structures in our DFT code, with a search for lower electronic states (132 atoms): 127 s on one H200.", "ωB97M-V single points on 5 structures in our DFT code, with a search for lower electronic states (132 atoms): 241 s on one H200.", "r²SCAN+rVV10 force constants by finite differences in our DFT code, 7 runs (129 to 132 atoms): 722 to 1,046 s each on 16 vCPUs (AMD EPYC).", "r²SCAN+rVV10 force constants by finite differences in our DFT code, 2 runs (2 to 3 atoms): 35 to 44 s each on 8 vCPUs (AMD EPYC)."]}